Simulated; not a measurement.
{"title": "A matched pair for the selective deposition of Ru: RuO₄, with EtI as the inhibitor, on TiN(100) and on SiO₂", "precursor": "RuO₄ [ruthenium tetroxide]", "inhibitor": "EtI [iodoethane]", "co-reactant": "H₂ [hydrogen]", "series": ["Selective deposition: each precursor, after EtI [iodoethane], on two surfaces. The first is bare TiN(100), and the second is amorphous SiO₂ with 4.1 OH per nm²", "Selective deposition: RuO₄ [ruthenium tetroxide], after each inhibitor, on two surfaces. The first is bare TiN(100), and the second is amorphous SiO₂ with 4.1 OH per nm²"], "method": "Plane-wave PAW DFT, on periodic slabs. Learned potentials quenched any glass and proposed the poses and paths, and r²SCAN+rVV10 refined the lowest, so it gives the structures, bond lengths and charges. The other functionals' energies are single points on those structures, with hybrids only where the slab has a gap. A lower pose or path may exist, and only a few sorts of first reaction were searched. On a layer those were up to three sorts at what is left of the surface, and one attack on the inhibitor.", "known_errors": "Such calculations failed our test of whether they predict a measured selectivity. A kinetic rule, which we fixed beforehand, turned their energies into a call of growth on one surface, on the other, or with no selectivity. It was right for 22 of 50 published cases (44%), where always saying “no selectivity” is right for 25. Of the 25 selective cases it got 6 and had 3 backwards, and it called 9 of the other 25 selective. Where all the functionals agreed it was right for 19 of 38. On 24 further cases it got 11, as does that same guess. This tests the slabs, the energies and that rule together, and says nothing of any one energy's accuracy. The simpler comparisons of rates that are given here weren't tested themselves, and neither they nor the methods' agreement should be read as a forecast of whether or where a film grows. Each surface is one small, ideal patch, which is taken to stay as it is. A rate is that of the most reactive site that was found, however scarce, so a face with few such sites can seem as reactive as one with many. Steps, grain boundaries, dirt, later reactions, the precursor's decomposition in the gas and the growth of nuclei are left out, so a ratio of first steps' rates isn't a film's selectivity. This method's transition states missed our check against measurements: r²SCAN+rVV10 put 18 of 19, mostly of small molecules on silicon and metals, lower against the gas than experiments do, and was off by 0.38 eV on average (76% of their mean size, or 3.7 decades in a rate at 250 °C), and rev-vdW-DF2 by 0.30 eV (59%). A second check judged r²SCAN+rVV10's mean errors by pass marks that we fixed beforehand. Its measurements are mostly of small molecules, and its desorptions mostly of weakly bound ones, near 200 K. The 55 free-energy barriers to desorption from metals were 22% off, mostly too high, which passes, but is no better than guessing one value for all (rev-vdW-DF2 was 30% off, mostly too low, and misses). Without Au and Ag r²SCAN+rVV10's error is 32%, which would miss. The 31 on bare oxides and graphite were 18% off, which passes (rev-vdW-DF2 was 29% off, and misses). The 20 prefactors of desorption were 1.5 decades off, mostly too high, which only just passes, but is no better than guessing one value for all. The 16 free-energy barriers to a first reaction on metals were 26% off, mostly too low, which misses (rev-vdW-DF2 was 26% off, mostly too low, and misses). The 14 free-energy barriers to a layer's decomposition on metals were 51% off, mostly too high, which misses, and is no better than guessing one value for all (rev-vdW-DF2 was 50% off, and misses). The worst was four times too high, in a perfect layer that left its fragments no free site, and 3 more layers gave no value. The 10 chances that a precursor reacts at a collision were 4.2 decades off, too high in 8, which misses, and is no better than guessing one value for all (rev-vdW-DF2 was 4.0 decades off, too high in 8, and misses). About half of those references are our estimates from the dose that saturates a face, whereas the calculation is for its best site. The 12 chances that H₂ or CH₄ reacts at a collision with a metal were 1.6 decades off, too high in 12, which passes (rev-vdW-DF2 was 1.0 decades off, too high in 10, and passes). The 43 full layers' densities were 27% off, which misses. On metals the outcome was right for 42 of 43 molecules that react on heating, and 18 of 27 that leave whole, which misses. Another 5 of its slowest cases hadn't ended. No rate was checked for a precursor of Mo, Ru or Hf, on a native oxide, or for any precursor on a layer. The SiO₂ slab isn't in its lowest form. The values here count from the slab as it was prepared, unless they say otherwise.", "definitions": "Energies are electronic ones, in eV, with no zero-point term. A binding energy, a top and a reaction energy count from the surface and the molecule apart, and are negative where they lie lower. A reaction's top is its highest saddle, or what stands in for one, and its products may lie higher still. Its barrier is that top above the whole molecule's bound state, as it's given. No barrier was searched between that state and the gas or a path's start, so the desorption barrier is taken as the binding's size. A reaction's values are those of the site where its path was followed, and its product may lie lower at another. A table of the fastest reaction's rates takes each method's own fastest at each temperature. But on a layer each reaction's way in from the gas was followed too, and gives the top where it's the harder step. A layer's loss counts from the intact layer, with any co-reactant apart. It's that of one of the better-held molecules, so a weaker one may go sooner, and the last ones later. A method that has no value for it is given r²SCAN+rVV10's in the fates. Those and the uptakes are a freshly dosed layer's, before any co-reactant. A star marks what is bound to the surface, and ·H a molecule or ligand that has taken up a hydrogen.", "rates": {"about": "Rates are by transition-state theory, from each named method's energies on r²SCAN+rVV10's structures, with a value for each temperature. The spread is the range of the methods' logarithms. rev-vdW-DF2 and optB88-vdW are close kin, so their agreement shows little. Gases are ideal, with their translation, rigid rotation, symmetry number and spin. Calculated vibrations are r²SCAN+rVV10's harmonic ones, of the whole molecule and of the surface's light atoms that it engages. A small imaginary one counts as real, and any under 50 cm⁻¹ is raised to that. Vibrations from the clean face are r²SCAN+rVV10's harmonic ones for the same sort of state without the inhibitor, so they leave out any entropy that crowding takes. Estimated vibrations come from a rule of ours, which turns a gas's rigid motions into soft vibrations and is fitted to calculated ones, so their prefactors are only typical ones. On 919 calculated states, most of them outside that fit, it misses the free energy's thermal part by 12% on average (about 13-fold in a rate at 280 °C), and by far more with bulky ligands, so it's shifted to match a like calculated state where there is one. Every site is taken to cover 0.2 nm², to match the calculated one, to ignore its neighbours and to trap each molecule that strikes it while it's empty. Desorption follows from that by detailed balance. “At once” marks a constant over kT/h, about 10¹³ s⁻¹, where this theory fails and no spread is given. A reaction's rate is how fast an unreacted site is converted for good, if that were its only reaction. A product can fall back until its by-product leaves, or until a further step uses it up, which is assumed to take a second. Only the time that a site spends unreacted is counted, so a rate can exceed that step's. A reaction with no barrier, whose product lies below the bound molecule, is taken straight from the gas, with no wait as that molecule, so its rate is an upper limit. A layer's group that leaves as a molecule counts as lost only once it's in the gas. The rate includes the wait for a molecule, so it can't exceed the collisions, and methods that all reach that limit may still differ on the barrier. Tunnelling, other conformers and a weakly bound molecule's free gliding are left out, so the spread isn't the whole error. These are single steps on an ideal face, and not rates of growth.", "celsius": [150, 250, 350], "pressures_Pa": {"precursor": 10, "inhibitor": 100, "co-reactant": 100}}, "surfaces": {"TiN(100)": {"is": "bare TiN(100)", "work_function_eV": {"r²SCAN+rVV10": 2.79}}, "SiO₂": {"is": "amorphous SiO₂ with 4.1 OH per nm²", "note": "This is one patch of 1.5 nm² of one glass, whose sites differ from each other and from other patches'. It has strained small rings, and hollows about 5 Å deep.", "slab's_band_edges_from_the_vacuum_eV": {"r²SCAN+rVV10": {"highest_filled": -8.15, "lowest_empty": -1.93}, "HSE06-D3(BJ)": {"highest_filled": -9.09, "lowest_empty": -1.75}}}}, "precursor_on_the_clean_surfaces": {"TiN(100)": {"cell": "1.16 nm², 104 atoms before the gas, 3×3 k-points and 540 eV", "doubts": ["Some of these results are doubtful; see the notes after them."], "whole_molecule": {"held_by": "4 bonds between its O and the face's Ti and 1 bond between its Ru and the face's N", "shortest_distances_Å": {"its O to the face's Ti": 1.73, "its Ru to the face's N": 1.98}, "its_most_stretched_bond": "Ru–O, by 22%", "bader_charge_of_the_bound_molecule_e": -2.63, "binding_energy_eV": {"r²SCAN+rVV10": -8.75, "rev-vdW-DF2": -7.29, "optB88-vdW": -7.72, "spread": "1.46 eV (17%)"}, "vibrations": "calculated", "desorption": {"log10_prefactor_per_second_at_250_C": 17.5, "log10_rate_constant_per_second": {"r²SCAN+rVV10": [-85.8, -66.1, -52.7], "rev-vdW-DF2": [-68.4, -51.9, -40.8], "optB88-vdW": [-73.5, -56.1, -44.3], "spread": [17.4, 14.2, 11.9]}}}, "fastest_reaction_by_r²SCAN+rVV10_at_250_C": {"equation": "RuO₄ → RuO₂* + O* + O*, in which further bonds part too", "doubts": ["Some of these results are doubtful; see the notes after them."], "sort": "scission of its Ru–O bond", "lengths_at_its_top_Å": {"Ru–O, parting": 2.93}, "bader_charge_of_the_gas's_atoms_at_its_end_e": -3.13, "barrier_eV": {"r²SCAN+rVV10": 1.77, "rev-vdW-DF2": 1.67, "optB88-vdW": 1.65, "spread": "0.12 eV (7%)"}, "top_eV": {"r²SCAN+rVV10": -6.99, "rev-vdW-DF2": -5.62, "optB88-vdW": -6.07, "spread": "1.37 eV (20%)"}, "reaction_energy_eV": {"r²SCAN+rVV10": -7.85, "rev-vdW-DF2": -6.43, "optB88-vdW": -6.95, "spread": "1.42 eV (18%)"}, "vibrations": "calculated", "log10_prefactor_per_second_at_250_C": 12.9, "notes_on_the_results": {"doubts": ["By r²SCAN+rVV10 at 250 °C its product mostly falls back, so its rate rests on the assumed further step, and would be higher if that is quicker.", "One of its bonds parts where no saddle was located, so its saddle is that of another stage.", "Bonds other than its own changed too, and the energies include that."]}}, "log10_rate_of_the_fastest_reaction_per_site_per_second": {"r²SCAN+rVV10": [-10.1, -8.1, -6.7], "rev-vdW-DF2": [-9.6, -7.7, -6.3], "optB88-vdW": [-8.6, -6.8, -5.6], "spread": [1.5, 1.3, 1.1]}, "notes_on_the_results": {"doubts": ["The bound molecule has a bond far longer than in the gas (Ru–O, by 22%), so it's only loosely called whole."]}}, "SiO₂": {"cell": "1.45 nm², 101 atoms before the gas, 1×1 k-points and 540 eV", "whole_molecule": {"held_by": "no bond or hydrogen bond, going by distances", "shortest_distances_Å": {"its Ru to the face's O": 3.24}, "bader_charge_of_the_bound_molecule_e": -0.02, "binding_energy_eV": {"r²SCAN+rVV10": -0.64, "rev-vdW-DF2": -0.49, "optB88-vdW": -0.7, "HSE06-D3(BJ)": -0.7, "ωB97M-V": -0.62, "spread": "0.21 eV (33%)"}, "vibrations": "calculated", "desorption": {"log10_prefactor_per_second_at_250_C": 15.2, "log10_rate_constant_per_second": {"r²SCAN+rVV10": [8.9, 10.1, 10.9], "rev-vdW-DF2": [10.6, 11.5, 12.1], "optB88-vdW": [8.2, 9.5, 10.4], "HSE06-D3(BJ)": [8.2, 9.6, 10.5], "ωB97M-V": [9.1, 10.3, 11.1], "spread": [2.4, 2.0, 1.7]}}}, "fastest_reaction_by_r²SCAN+rVV10_at_250_C": {"equation": "O–H* + RuO₄ → O–RuO₃(OH)*", "doubts": ["Some of these results are doubtful; see the notes after them."], "sort": "addition of the face's O–H to its oxo ligand", "lengths_at_its_top_Å": {"O–H, parting": 1.39, "H–O, forming": 1.07, "Ru–O, forming": 2.22}, "bader_charge_of_the_gas's_atoms_at_its_end_e": -0.1, "barrier_eV": {"r²SCAN+rVV10": 1.28, "rev-vdW-DF2": 1.2, "optB88-vdW": 1.24, "HSE06-D3(BJ)": 1.5, "ωB97M-V": 1.59, "spread": "0.39 eV (30%)"}, "top_eV": {"r²SCAN+rVV10": 0.64, "rev-vdW-DF2": 0.71, "optB88-vdW": 0.53, "HSE06-D3(BJ)": 0.81, "ωB97M-V": 0.97, "spread": "0.44 eV (69%)"}, "reaction_energy_eV": {"r²SCAN+rVV10": 0.51, "rev-vdW-DF2": 0.62, "optB88-vdW": 0.41, "HSE06-D3(BJ)": 0.64, "ωB97M-V": 0.67, "spread": "0.26 eV (51%)"}, "vibrations": "calculated", "log10_prefactor_per_second_at_250_C": 11.0, "notes_on_the_results": {"doubts": ["By r²SCAN+rVV10 at 250 °C its product mostly falls back, so its rate rests on the assumed further step, and would be higher if that is quicker."]}}, "log10_rate_of_the_fastest_reaction_per_site_per_second": {"r²SCAN+rVV10": [-19.1, -17.8, -16.9], "rev-vdW-DF2": [-20.4, -18.8, -17.7], "optB88-vdW": [-17.9, -16.8, -16.0], "HSE06-D3(BJ)": [-20.7, -19.1, -17.9], "ωB97M-V": [-21.1, -19.4, -18.2], "spread": [3.2, 2.6, 2.2]}}}, "inhibitor_on_the_clean_surfaces": {"TiN(100)": {"cell": "1.16 nm², 104 atoms before the gas, 3×3 k-points and 510 eV", "whole_molecule": {"held_by": "1 bond between its I and the face's Ti", "shortest_distances_Å": {"its I to the face's Ti": 3.06}, "bader_charge_of_the_bound_molecule_e": -0.04, "binding_energy_eV": {"r²SCAN+rVV10": -0.71, "rev-vdW-DF2": -0.6, "optB88-vdW": -0.7, "spread": "0.11 eV (15%)"}, "vibrations": "calculated", "desorption": {"log10_prefactor_per_second_at_250_C": 16.2, "log10_rate_constant_per_second": {"r²SCAN+rVV10": [8.9, 10.3, 11.2], "rev-vdW-DF2": [10.1, 11.3, 12.1], "optB88-vdW": [8.9, 10.3, 11.2], "spread": [1.2, 1.0, 0.9]}}}, "fastest_reaction_by_r²SCAN+rVV10_at_250_C": {"equation": "EtI → I* + C₂H₅*", "doubts": ["Some of these results are doubtful; see the notes after them."], "sort": "scission of its C–I bond", "bader_charge_of_the_gas's_atoms_at_its_end_e": -1.14, "reaction_energy_eV": {"r²SCAN+rVV10": -2.24, "rev-vdW-DF2": -1.73, "optB88-vdW": -1.95, "spread": "0.51 eV (23%)"}, "vibrations": "calculated", "notes_on_the_results": {"doubts": ["No barrier was found on the path to its product, so its rate is an upper limit."]}}, "log10_rate_of_the_fastest_reaction_per_site_per_second": {"r²SCAN+rVV10": [5.3, 5.3, 5.2], "rev-vdW-DF2": [5.3, 4.8, 2.3], "optB88-vdW": [5.3, 5.3, 4.0], "spread": [0.0, 0.5, 2.9]}, "other_reactions": [{"equation": "EtI → C₂H₄I* + H*, by C–H scission, with the H going to the face's N", "doubts": ["Some of these results are doubtful; see the notes after them."], "r²SCAN+rVV10": {"top_eV": 0.38, "reaction_energy_eV": 0.12}, "notes_on_the_results": {"doubts": ["At 250 °C its product mostly falls back.", "Another proposed path, which might be lower, came to nothing in DFT."]}}]}, "SiO₂": {"cell": "1.45 nm², 101 atoms before the gas, 1×1 k-points and 540 eV", "whole_molecule": {"held_by": "1 hydrogen bond between its I and the face's H", "shortest_distances_Å": {"its I to the face's H": 2.71}, "bader_charge_of_the_bound_molecule_e": 0.06, "binding_energy_eV": {"r²SCAN+rVV10": -0.75, "rev-vdW-DF2": -0.73, "optB88-vdW": -0.93, "HSE06-D3(BJ)": -0.88, "ωB97M-V": -0.76, "spread": "0.20 eV (27%)"}, "vibrations": "calculated", "desorption": {"log10_prefactor_per_second_at_250_C": 16.2, "log10_rate_constant_per_second": {"r²SCAN+rVV10": [8.6, 10.1, 11.1], "rev-vdW-DF2": [8.9, 10.3, 11.3], "optB88-vdW": [6.5, 8.4, 9.6], "HSE06-D3(BJ)": [7.0, 8.8, 10.0], "ωB97M-V": [8.5, 10.0, 11.0], "spread": [2.4, 1.9, 1.7]}}}, "fastest_reaction_by_r²SCAN+rVV10_at_250_C": {"equation": "O–H* + EtI → O–C₂H₅* + HI", "sort": "exchange of its I with the face's O–H", "lengths_at_its_top_Å": {"O–H, parting": 0.99, "C–I, parting": 3.26, "H–I, forming": 2.37, "C–O, forming": 2.37}, "barrier_eV": {"r²SCAN+rVV10": 2.0, "rev-vdW-DF2": 1.96, "optB88-vdW": 1.98, "HSE06-D3(BJ)": 2.22, "spread": "0.26 eV (13%)"}, "top_eV": {"r²SCAN+rVV10": 1.26, "rev-vdW-DF2": 1.24, "optB88-vdW": 1.05, "HSE06-D3(BJ)": 1.34, "spread": "0.29 eV (23%)"}, "reaction_energy_with_the_by_product_in_the_gas_eV": {"r²SCAN+rVV10": 0.35, "rev-vdW-DF2": 0.32, "optB88-vdW": 0.27, "HSE06-D3(BJ)": 0.33, "spread": "0.08 eV (23%)"}, "desorption_barrier_of_the_by_product_eV": {"r²SCAN+rVV10": 0.52, "rev-vdW-DF2": 0.5, "optB88-vdW": 0.58, "HSE06-D3(BJ)": 0.61, "spread": "0.11 eV (21%)"}, "vibrations": "calculated", "log10_prefactor_per_second_at_250_C": 12.9}, "log10_rate_of_the_fastest_reaction_per_site_per_second": {"r²SCAN+rVV10": [-13.6, -10.7, -8.7], "rev-vdW-DF2": [-13.3, -10.5, -8.5], "optB88-vdW": [-11.2, -8.7, -7.0], "HSE06-D3(BJ)": [-14.5, -11.4, -9.3], "spread": [3.3, 2.7, 2.3]}}}, "inhibitor_layers": {"TiN(100)": {"form": "a layer of C₂H₅ and I from EtI, held by C–Ti bonds (EtI → C₂H₅* + I*)", "doubts": ["Some of these results are doubtful; see the notes after them."], "molecules_in_the_cell": 3, "molecules_per_nm2": 1.7, "height_Å": 3.8, "bonds_to_the_face_of_its_largest_fragment": {"C–Ti": {"for_each_molecule": 1.0, "mean_Å": 2.13}}, "share_of_the_face_hidden_from_above": 0.53, "widest_opening_from_above_Å": 5.0, "widest_opening_with_one_missing_Å": 8.2, "energy_of_adding_the_first_eV": {"r²SCAN+rVV10": -2.29, "rev-vdW-DF2": -1.78, "optB88-vdW": -1.99, "spread": "0.51 eV (22%)"}, "loss_by_heat": {"equation": "C₂H₅* → C₂H₄ + H*", "doubts": ["Some of these results are doubtful; see the notes after them."], "top_eV": {"r²SCAN+rVV10": 1.34, "rev-vdW-DF2": 1.21, "optB88-vdW": 1.2, "spread": "0.14 eV (10%)"}, "reaction_energy_with_the_by_product_in_the_gas_eV": {"r²SCAN+rVV10": 1.78, "rev-vdW-DF2": 1.58, "optB88-vdW": 1.63, "spread": "0.20 eV (11%)"}, "vibrations": "calculated", "log10_rate_per_molecule_per_second": {"r²SCAN+rVV10": [-2.4, 1.0, 3.1], "rev-vdW-DF2": [-0.3, 2.5, 4.2], "optB88-vdW": [-0.7, 2.3, 4.2], "spread": [2.1, 1.5, 1.1]}, "notes_on_the_results": {"doubts": ["The layer is crowded, in that its weakest molecule gains 0.3 eV less than a lone one in r²SCAN+rVV10. Any one molecule's loss can relieve that, so a fast loss may only thin the layer."]}}, "loss_by_H₂": {"equation": "C₂H₅* + H₂ → C₂H₆ + H*", "doubts": ["Some of these results are doubtful; see the notes after them."], "top_eV": {"r²SCAN+rVV10": 0.41, "rev-vdW-DF2": 0.43, "optB88-vdW": 0.5, "spread": "0.09 eV (22%)"}, "reaction_energy_with_the_by_product_in_the_gas_eV": {"r²SCAN+rVV10": -0.04, "rev-vdW-DF2": -0.06, "optB88-vdW": 0.03, "spread": "0.09 eV"}, "vibrations": "calculated", "log10_rate_per_molecule_per_second": {"r²SCAN+rVV10": [-2.2, -1.2, -0.5], "rev-vdW-DF2": [-2.4, -1.4, -0.6], "optB88-vdW": [-3.2, -2.0, -1.2], "spread": [1.0, 0.8, 0.7]}, "notes_on_the_results": {"doubts": ["The layer is crowded, in that its weakest molecule gains 0.3 eV less than a lone one in r²SCAN+rVV10. Any one molecule's loss can relieve that, so a fast loss may only thin the layer."]}}, "notes_on_the_results": {"doubts": ["The program warned of the cell with 1 molecule (density in vacuum).", "The program warned of the cell with 2 molecules (density in vacuum).", "The program warned of the cell with 3 molecules (density in vacuum).", "The program warned of the cell with 4 molecules (density in vacuum)."]}}, "SiO₂": {"no_layer": "No layer was built, since by r²SCAN+rVV10 the whole molecule leaves within a second even at 100 °C, and no reaction that was found would leave a lasting product within an hour at 1 kPa and up to 400 °C."}}, "precursor_on_a_layer_with_one_molecule_missing": {"TiN(100)": {"note": "These take the layer as given, though r²SCAN+rVV10 doesn't show it to stay at 250 or 350 °C.", "cell": "1.78 nm², with 176 atoms in the slab and its layer, 2×2 k-points and a cutoff of 540 eV", "not_searched": ["No further reaction was searched, since in the learned potential the precursor reacts freely with the face itself."], "whole_molecule": "No adsorbed state in which it stays whole is given.", "fastest_reaction_by_r²SCAN+rVV10_at_250_C": {"equation": "RuO₄ → RuO₃* + O*", "doubts": ["Some of these results are doubtful; see the notes after them."], "sort": "scission of its Ru–O bond", "reaction_energy_eV": {"r²SCAN+rVV10": -8.17, "rev-vdW-DF2": -6.76, "optB88-vdW": -7.22, "spread": "1.41 eV (17%)"}, "vibrations": "from the clean face", "notes_on_the_results": {"doubts": ["A constrained structure stands in for its transition state, so its rate is rough.", "No top was located before its product, and none is given. A constrained structure beyond that product stands in for one in its rates, which would be about the same without it.", "Other bonds changed too, or an inhibitor was pushed up, and the energies include that."]}}, "log10_rate_of_the_fastest_reaction_per_site_per_second": {"r²SCAN+rVV10": [4.3, 4.3, 4.2], "rev-vdW-DF2": [4.3, 4.3, 4.2], "optB88-vdW": [4.3, 4.3, 4.2], "spread": [0.0, 0.0, 0.0]}, "other_reactions": [{"equation": "RuO₄ → its products* (Ru–O parted)", "doubts": ["Some of these results are doubtful; see the notes after them."], "r²SCAN+rVV10": {"reaction_energy_eV": -8.25}, "notes_on_the_results": {"doubts": ["No barrier was found.", "That nothing hinders its way from the gas is the learned potential's finding alone."]}}], "notes_on_the_results": {"doubts": ["No sound bound state of the whole precursor was found, but a pose reacted as DFT relaxed it."]}}}, "comparison": {"about": "These are calculated steps on ideal slabs, and no forecast of whether or where a film grows, even where the methods agree. A rule that we built on such steps called 22 of 50 published cases of selective deposition rightly (44%), where always saying “no selectivity” gets 25. What follows comes from the same states as the rates above. The precursor's uptake is how often an empty site gains it for at least a second. Where the bound molecule stays that long, every collision is assumed to count, less any that a calculated saddle before that state turns back. Otherwise it's the collisions times the chance of its likeliest reaction that leaves its central atom there. It has a range where a product can fall back or carry that atom off, or where the whole molecule, if it ignored its neighbours, would fill most sites but leaves within a second, as the further step that uses that state up takes a second or no time. Where r²SCAN+rVV10 has a by-product leave within that second, its calculated exit is the further step, and gives no range. By our own criterion the inhibitor stays where a lone molecule takes the layer's form within 100 s at 100 Pa, and then can't return to the gas within a second. A form that loses an H to a metal, or an acidic one to a bare metallic nitride's N or a metal's adsorbed O (whose hop to the metal is assumed), stays instead unless it's over 0.2 eV uphill in free energy, with that H adsorbed or gone as H₂ at 0.1 Pa, and always where we lack the H's energy. The layer is then taken to be complete, unless heat removes one of its molecules, or takes one over the top of a scission on a metal (other than a β hydrogen's), within a second, which may only thin it, and the precursor then has no rate. Nor has it where a form that wouldn't last crosses such a top, or loses one of two fragments other than H, sooner than it returns to the gas. Otherwise, where no form stays the surface is taken to be clean, though a few molecules may still break there, and where only another form does, whose layer wasn't calculated, the precursor has no rate. A layer is full by our own cut-off on what a further molecule gains, and a missing molecule's site is as it was before the inhibitor came. Further bonds, cross-links and reactions of a molecule's leftover ligands are left out, and only a few sorts of loss were searched. A form that has given off a by-product is assumed not to return, though on a hydroxylated oxide it might, by taking a neighbouring OH's proton.", "the_inhibitor's_fate": {"TiN(100)": {"r²SCAN+rVV10": ["stays", "thins or decomposes", "thins or decomposes"], "rev-vdW-DF2": ["stays", "thins or decomposes", "thins or decomposes"], "optB88-vdW": ["stays", "thins or decomposes", "thins or decomposes"]}, "SiO₂": {"r²SCAN+rVV10": ["reacts too slowly to stay", "reacts too slowly to stay", "reacts too slowly to stay"], "rev-vdW-DF2": ["reacts too slowly to stay", "reacts too slowly to stay", "reacts too slowly to stay"], "optB88-vdW": ["reacts too slowly to stay", "reacts too slowly to stay", "reacts too slowly to stay"], "HSE06-D3(BJ)": ["reacts too slowly to stay", "reacts too slowly to stay", "reacts too slowly to stay"]}}, "log10_of_the_precursor's_uptake_on_TiN(100)_over_that_on_SiO₂": {"without the inhibitor": {"r²SCAN+rVV10": ["11.3 to 23.4", "10.0 to 22.0", "9.1 to 21.1"], "rev-vdW-DF2": ["12.2 to 24.7", "10.7 to 23.1", "9.6 to 21.9"], "optB88-vdW": ["10.1 to 22.2", "9.0 to 21.1", "8.2 to 20.3"], "spread": [2.5, 2.0, 1.6]}}, "at_250_C": {"the inhibitor": "By r²SCAN+rVV10, on TiN(100) the inhibitor thins or decomposes, and on SiO₂ it reacts too slowly to stay. On TiN(100) heat removes a better-held molecule of the layer in about 10^-1 s (C₂H₅* → C₂H₄ + H*, +1.8 eV), which may only thin it, as it's crowded. What that leaves can differ from the calculated gap. On TiN(100) H₂ removes a better-held molecule of the layer in about 10^1 s (C₂H₅* + H₂ → C₂H₆ + H*, +0.0 eV), which may only thin it, as it's crowded. What that leaves can differ from the calculated gap.", "without the inhibitor": "By r²SCAN+rVV10, on TiN(100) the precursor binds by 8.8 eV and stays, and is assumed to be taken up at every collision, which is an upper limit, as any barrier on its way in is left out. On TiN(100) its bound state already has a bond far longer than in the gas, and so is partly reacted. On SiO₂ the precursor is taken up by reacting (O–H* + RuO₄ → O–RuO₃(OH)*), at under 10^-10 s⁻¹, or at about 10^-6 s⁻¹ if that product, which can fall back, is used up at once. Its calculated uptake is at least tenfold faster on TiN(100) by all 3 methods."}}, "run_times": {"about": "Measured hours of all the calculations that this pair draws on, most of which other records share. A card is a GPU.", "programs": ["dft", "dft", "PET-MAD-S 1.6.0", "simple-dftd3 1.7"], "r²SCAN+rVV10": {"core_hours": 1904.91, "card_hours": 0.23}, "rev-vdW-DF2": {"core_hours": 112.08}, "optB88-vdW": {"core_hours": 111.78}, "HSE06-D3(BJ)": {"core_hours": 4.23, "card_hours": 0.03}, "ωB97M-V": {"core_hours": 2.15, "card_hours": 0.06}, "searches, and other runs": {"core_hours": 298.13, "card_hours": 0.14}}}